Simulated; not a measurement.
{"formula": "Na2Te", "space_group": "Fm-3m", "property": "effective masses", "method": {"name": "r²SCAN+rVV10 without spin–orbit coupling or phonons, as the bare bands' conductivity masses, averaged over each edge's carriers at 300 K", "program": "The DFT code and BoltzTraP2 26.3.1", "known_error": "In our tests against HSE06 with spin–orbit coupling, r²SCAN's mean masses were 8% off for the electrons of 12 semiconductors and 13% off for the holes of nine, which were mostly too light."}, "notes": ["The distance to the next band is the least at one k-point, among the states within 0.1 eV of the edge.", "Spin–orbit coupling on its heavy atoms can change the masses markedly.", "Spin–orbit coupling splits a degenerate valence top, and in our tests on nine cubic crystals made the holes' density-of-states mass 1.8 times lighter.", "The remaining notes are on the crystal's structure and ground state.", "The gap in r²SCAN+rVV10 is typically 20 to 30% too narrow, by our tests.", "With spin–orbit coupling a gap in r²SCAN+rVV10 is usually too narrow, so it needn't be nearer the real one than the gap without."], "caution": "The crystal's structure or ground state is in some doubt; see the notes after the results.", "structure": {"cell": {"a": 7.24}, "sites": [["Na", "8c", 0.25, 0.25, 0.25], ["Te", "4a", 0, 0, 0]], "relaxed_in": "r²SCAN+rVV10", "starting_structure": "a measured one from the Crystallography Open Database"}, "values": {"electron_mass_mₑ": 0.25, "electron_density_of_states_mass_mₑ": 0.24, "effective_density_of_conduction_states_at_300_K_per_cm3": 2.9e+18, "conduction_bottom_at": "Γ", "distance_to_the_next_conduction_band_eV": 3.53, "hole_mass_mₑ": 1.7, "hole_density_of_states_mass_mₑ": 6.3, "effective_density_of_valence_states_at_300_K_per_cm3": 3.9e+20, "valence_top_at": "Γ", "distance_to_the_next_valence_band_eV": 0.0}, "ground_state": {"method": "r²SCAN+rVV10", "program": "dft", "energy_above_hull_meV_per_atom": 0, "magnetic_order": "none"}, "notes_on_the_results": {"notes": ["Three bands meet at the valence top.", "The remaining notes are on the crystal's structure and ground state.", "Learned potentials relaxed some other structures of this formula and put them higher, and DFT didn't calculate them, so one may still be lower."]}, "run_times": {"this_property": ["r²SCAN+rVV10 single point with band energies, 6 runs (3 atoms, 5×5×5 k-mesh): from 5 s (bands at 29 k-points) to 9 s (bands at 209 k-points) on 4 vCPUs (AMD EPYC), summing to 40 s.", "BoltzTraP2, band interpolation and Boltzmann transport (3 atoms, 4 bands, 384 irreducible k-points): 25 s on 4 vCPUs (AMD EPYC).", "Together these used 4.3 vCPU-minutes."]}}